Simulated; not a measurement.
{"formula": "Hf5N2", "space_group": "C2/c", "property": "vacancy", "of": {"defect": "N vacancy", "charge": 0}, "method": {"name": "r²SCAN supercell, relaxed in a fixed cell", "program": "dft", "known_error": "In 25 pure metals the vacancy's energy was 0.3 eV from the measured one on average and up to 1.1 eV off; no alloy or metallic compound was checked, and of magnetic compounds only two oxides, whose O vacancies were 0.3 and 0.9 eV too high."}, "notes": ["It is in a supercell of 84 atoms that repeats every 11.6 Å.", "Its cell was run without spin, so no moment was looked for.", "In the compound the chemical potential of N is at most its element's, and wherever it is lower, the vacancy costs less by as much.", "The values leave out spin–orbit coupling."], "values": {"formation_energy_with_its_atom_put_in_its_element_eV": 3.93, "the_same_with_no_atom_moved_eV": 4.09, "element_as": "N₂ molecules", "change_of_net_moment_muB": null}, "structure": {"cell": {"a": 14.201, "b": 5.502, "c": 6.095, "beta": 104.47}, "sites": [["Hf", "4e", 0, 0.0885, 0.25], ["Hf", "8f", 0.1024, 0.4258, 0.9634], ["Hf", "8f", 0.2027, 0.0749, 0.6394], ["N", "8f", 0.1507, 0.2478, 0.3018]], "relaxed_in": "r²SCAN", "starting_structure": "a calculated one from the Alexandria database"}, "ground_state": {"method": "r²SCAN", "program": "dft", "energy_above_hull_meV_per_atom": 24, "magnetic_order": "none"}, "notes_on_the_results": {"notes": ["Relaxing moves the nearest atoms: 6 Hf by 0.04 Å outwards on average.", "A learned potential (PET-OMat) gave DFT its first guess, and found no other low minimum by pushing the atoms around this vacancy."]}, "run_times": {"this_property": ["The learned potential PET-OMat, relaxations of a supercell with a vacancy (83 atoms, 1 defect position): 25 s on 16 vCPUs (Intel Xeon).", "r²SCAN relaxation in a fixed cell, 2 runs (12 k-points): 4.3 min (84 atoms, 4 steps) and 5.4 min (83 atoms, 5 steps) on 16 vCPUs (Intel Xeon).", "r²SCAN single point (14 atoms, 600 k-points): 1.8 min on 16 vCPUs (AMD EPYC).", "r²SCAN single point, 2 runs: 11 s (14 atoms, 72 k-points) and 6.0 min (83 atoms, 12 k-points) on 4 vCPUs (Intel Xeon 6975P-C).", "r²SCAN single point (83 atoms, 100 k-points): 9.6 min on 32 vCPUs (Intel Xeon).", "Together these used 8.7 vCPU-hours.", "Its runs, timed or not, include those on the perfect crystal, but not any shared ones behind its element's energy."]}}